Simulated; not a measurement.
{"material": "amorphous B₀.₇Y₀.₃O₁.₅ on 4H-SiC", "family": "amorphous insulators on GaN and silicon carbide", "design": {"channel": "4H-SiC", "host": "B", "guest": "Y", "share": 0.3, "nitrogen": 0}, "what": "one periodic stack of amorphous B₀.₇Y₀.₃O₁.₅ and 4H-SiC(0001), with two interfaces", "formula": "Y13B31C120H24O78Si120", "method": "Quenched from the melt with the learned potential PET-MAD, and partly relaxed in r²SCAN with the channel's inner planes held. The barriers use this stack's line-up, HSE06 edges for the channel, and dielectric-dependent PBE0 edges for the vibrating glass. The channel is two mirrored halves, whose backs are capped with hydrogen and face each other across a gap.", "check_against_measurements": {"summary": "Barriers for holes were compared with 18 photoemission values from three groups, mostly of simple oxides on GaN. A change of insulator within one group's values was 0.63 eV off, against 1.03 eV for predicting no change, but among the metal oxides alone it was hardly better than predicting no change. Barriers for electrons failed the same check (1.6 eV off, no better than no change), and oxynitrides, the interface's own dipole and the other properties are unchecked.", "properties": {"barrier for holes": {"bar": "missed, with an error in a change of 0.63 eV, where 0.5 was allowed and predicting no change gives 1.03", "least_change_taken_as_resolved": "0.65 eV"}}, "failed": {"barrier for electrons": "an error in a change of 1.63 eV, against a bar of 0.50 and 1.60 for predicting no change"}}, "known_limit": "Against 12 measured cases on GaN and SiC, ten of this method's conduction edges were within about 0.8 eV, as often high as low. MgO's was about 3 eV too low, and that of an oxide of Al and Ti 1.5 eV too high. So a change in the barrier for electrons between insulators was no better than predicting none.", "caveats": ["By our own rule, a cell is partly crystallised if its cations' strongest Bragg peak is over half a perfect crystal's. Glassy ones have 0.15 to 0.4 of it, and some lie between.", "The hybrid's gaps of these glasses can miss those of real films by about 2 eV either way. Silica's is 9.9 eV against a measured 8.9 (Afanas'ev and Stesmans, 2000), and MgO's barriers on GaN are 2.3 eV for holes and 0.1 for electrons, against a measured 1.2 and 2.8 (Supardan and colleagues, 2019)."], "quench_ps": 13.8, "partly_crystallised": false, "strongest_bragg_peak_of_the_cations": 0.194, "barriers_ev": {"electrons": 1.619, "holes": 3.345}, "r2scan_gap_at_one_k_point_ev": 2.688, "largest_force_left_ev_angstrom": 0.569, "structure_from_learned_potential": {"lattice_angstrom": [[9.228, 5.328, 0.0], [-9.228, 5.328, 0.0], [0.0, 0.0, 46.736]], "sites_fractional": [["Si", 0.996, 0.4989, 0.5865], ["Si", 0.1706, 0.8349, 0.5867], ["Si", 0.9963, 0.0053, 0.5873], ["Si", 0.1684, 0.339, 0.5855], ["Si", 0.3291, 0.6702, 0.5844], ["Si", 0.3291, 0.1662, 0.5864], ["Si", 0.4965, 0.5008, 0.5858], ["Si", 0.6612, 0.8271, 0.5873], ["Si", 0.5014, 0.0041, 0.5855], ["Si", 0.6635, 0.3355, 0.5867], ["Si", 0.8339, 0.6665, 0.5859], ["Si", 0.8318, 0.1637, 0.5869], ["C", 0.1609, 0.6651, 0.5723], ["C", 0.3338, 0.0017, 0.5726], ["C", 0.1634, 0.169, 0.5731], ["C", 0.3323, 0.5044, 0.572], ["C", 0.4994, 0.8351, 0.5728], ["C", 0.4971, 0.3336, 0.5728], ["C", 0.6659, 0.6657, 0.5726], ["C", 0.828, 0.997, 0.5733], ["C", 0.6691, 0.1702, 0.5732], ["C", 0.8318, 0.499, 0.5727], ["C", 0.0029, 0.8391, 0.5744], ["C", 0.9977, 0.3328, 0.5736], ["Si", 0.165, 0.6661, 0.5322], ["Si", 0.3334, 0.0003, 0.5325], ["Si", 0.1659, 0.1668, 0.5327], ["Si", 0.3333, 0.5007, 0.532], ["Si", 0.5004, 0.8338, 0.5324], ["Si", 0.4997, 0.3334, 0.5326], ["Si", 0.6665, 0.6665, 0.5325], ["Si", 0.8321, 0.9991, 0.5328], ["Si", 0.6674, 0.1675, 0.5326], ["Si", 0.8329, 0.4996, 0.5325], ["Si", 0.0009, 0.8351, 0.5332], ["Si", 0.9993, 0.3331, 0.5327], ["C", 0.1667, 0.5, 0.5191], ["C", 0.3333, 0.8333, 0.5191], ["C", 0.1667, 1.0, 0.5191], ["C", 0.3333, 0.3333, 0.5191], ["C", 0.5, 0.6667, 0.5191], ["C", 0.5, 0.1667, 0.5191], ["C", 0.6667, 0.5, 0.5191], ["C", 0.8333, 0.8333, 0.5191], ["C", 0.6667, 1.0, 0.5191], ["C", 0.8333, 0.3333, 0.5191], ["C", 0.0, 0.6667, 0.5191], ["C", 0.0, 0.1667, 0.5191], ["Si", 0.1667, 0.5, 0.4786], ["Si", 0.3333, 0.8333, 0.4786], ["Si", 0.1667, 1.0, 0.4786], ["Si", 0.3333, 0.3333, 0.4786], ["Si", 0.5, 0.6667, 0.4786], ["Si", 0.5, 0.1667, 0.4786], ["Si", 0.6667, 0.5, 0.4786], ["Si", 0.8333, 0.8333, 0.4786], ["Si", 0.6667, 1.0, 0.4786], ["Si", 0.8333, 0.3333, 0.4786], ["Si", 0.0, 0.6667, 0.4786], ["Si", 0.0, 0.1667, 0.4786], ["C", 0.1667, 0.6667, 0.4651], ["C", 0.3333, 0.0, 0.4651], ["C", 0.1667, 0.1667, 0.4651], ["C", 0.3333, 0.5, 0.4651], ["C", 0.5, 0.8333, 0.4651], ["C", 0.5, 0.3333, 0.4651], ["C", 0.6667, 0.6667, 0.4651], ["C", 0.8333, 0.0, 0.4651], ["C", 0.6667, 0.1667, 0.4651], ["C", 0.8333, 0.5, 0.4651], ["C", 0.0, 0.8333, 0.4651], ["C", 0.0, 0.3333, 0.4651], ["Si", 0.1667, 0.6667, 0.4247], ["Si", 0.3333, 0.0, 0.4247], ["Si", 0.1667, 0.1667, 0.4247], ["Si", 0.3333, 0.5, 0.4247], ["Si", 0.5, 0.8333, 0.4247], ["Si", 0.5, 0.3333, 0.4247], ["Si", 0.6667, 0.6667, 0.4247], ["Si", 0.8333, 0.0, 0.4247], ["Si", 0.6667, 0.1667, 0.4247], ["Si", 0.8333, 0.5, 0.4247], ["Si", 0.0, 0.8333, 0.4247], ["Si", 0.0, 0.3333, 0.4247], ["C", 1.0, 0.5, 0.4114], ["C", 0.1667, 0.8333, 0.4114], ["C", 0.0, 0.0, 0.4114], ["C", 0.1667, 0.3333, 0.4114], ["C", 0.3333, 0.6667, 0.4114], ["C", 0.3333, 0.1667, 0.4114], ["C", 0.5, 0.5, 0.4114], ["C", 0.6667, 0.8333, 0.4114], ["C", 0.5, 1.0, 0.4114], ["C", 0.6667, 0.3333, 0.4114], ["C", 0.8333, 0.6667, 0.4114], ["C", 0.8333, 0.1667, 0.4114], ["Si", 1.0, 0.5, 0.3709], ["Si", 0.1667, 0.8333, 0.3709], ["Si", 0.0, 0.0, 0.3709], ["Si", 0.1667, 0.3333, 0.3709], ["Si", 0.3333, 0.6667, 0.3709], ["Si", 0.3333, 0.1667, 0.3709], ["Si", 0.5, 0.5, 0.3709], ["Si", 0.6667, 0.8333, 0.3709], ["Si", 0.5, 1.0, 0.3709], ["Si", 0.6667, 0.3333, 0.3709], ["Si", 0.8333, 0.6667, 0.3709], ["Si", 0.8333, 0.1667, 0.3709], ["C", 0.1667, 0.6667, 0.3574], ["C", 0.3333, 0.0, 0.3574], ["C", 0.1667, 0.1667, 0.3574], ["C", 0.3333, 0.5, 0.3574], ["C", 0.5, 0.8333, 0.3574], ["C", 0.5, 0.3333, 0.3574], ["C", 0.6667, 0.6667, 0.3574], ["C", 0.8333, 0.0, 0.3574], ["C", 0.6667, 0.1667, 0.3574], ["C", 0.8333, 0.5, 0.3574], ["C", 0.0, 0.8333, 0.3574], ["C", 0.0, 0.3333, 0.3574], ["H", 0.1667, 0.6667, 0.3345], ["H", 0.3333, 0.0, 0.3345], ["H", 0.1667, 0.1667, 0.3345], ["H", 0.3333, 0.5, 0.3345], ["H", 0.5, 0.8333, 0.3345], ["H", 0.5, 0.3333, 0.3345], ["H", 0.6667, 0.6667, 0.3345], ["H", 0.8333, 0.0, 0.3345], ["H", 0.6667, 0.1667, 0.3345], ["H", 0.8333, 0.5, 0.3345], ["H", 0.0, 0.8333, 0.3345], ["H", 0.0, 0.3333, 0.3345], ["Si", 0.9984, 0.5035, 0.9961], ["Si", 0.1694, 0.8363, 0.003], ["Si", 0.0041, 0.0043, 0.9992], ["Si", 0.1705, 0.3366, 0.9993], ["Si", 0.3327, 0.6746, 0.0001], ["Si", 0.3334, 0.1678, 0.0017], ["Si", 0.503, 0.5026, 0.0012], ["Si", 0.6699, 0.8352, 0.0001], ["Si", 0.4993, 0.0101, 0.9987], ["Si", 0.6641, 0.3408, 0.9994], ["Si", 0.8324, 0.6742, 0.0007], ["Si", 0.8362, 0.1692, 0.9977], ["C", 0.1636, 0.6659, 0.0138], ["C", 0.3345, 0.0025, 0.015], ["C", 0.1683, 0.1693, 0.014], ["C", 0.3368, 0.5078, 0.0124], ["C", 0.5029, 0.8414, 0.0116], ["C", 0.4989, 0.3352, 0.0147], ["C", 0.6667, 0.6694, 0.0148], ["C", 0.8355, 0.0027, 0.013], ["C", 0.6685, 0.1733, 0.0116], ["C", 0.8342, 0.5051, 0.0117], ["C", 0.0019, 0.8368, 0.0137], ["C", 0.0014, 0.3389, 0.0118], ["Si", 0.1651, 0.665, 0.0539], ["Si", 0.3339, 0.0005, 0.0546], ["Si", 0.1664, 0.1669, 0.0539], ["Si", 0.3337, 0.5014, 0.0534], ["Si", 0.5008, 0.8353, 0.0532], ["Si", 0.4999, 0.3335, 0.0544], ["Si", 0.6667, 0.6671, 0.0544], ["Si", 0.8341, 0.0009, 0.0533], ["Si", 0.6671, 0.1678, 0.0529], ["Si", 0.834, 0.5006, 0.0531], ["Si", 0.0, 0.8341, 0.0541], ["Si", 0.0, 0.3347, 0.0527], ["C", 0.1667, 0.5, 0.0672], ["C", 0.3333, 0.8333, 0.0672], ["C", 0.1667, 1.0, 0.0672], ["C", 0.3333, 0.3333, 0.0672], ["C", 0.5, 0.6667, 0.0672], ["C", 0.5, 0.1667, 0.0672], ["C", 0.6667, 0.5, 0.0672], ["C", 0.8333, 0.8333, 0.0672], ["C", 0.6667, 1.0, 0.0672], ["C", 0.8333, 0.3333, 0.0672], ["C", 0.0, 0.6667, 0.0672], ["C", 0.0, 0.1667, 0.0672], ["Si", 0.1667, 0.5, 0.1077], ["Si", 0.3333, 0.8333, 0.1077], ["Si", 0.1667, 1.0, 0.1077], ["Si", 0.3333, 0.3333, 0.1077], ["Si", 0.5, 0.6667, 0.1077], ["Si", 0.5, 0.1667, 0.1077], ["Si", 0.6667, 0.5, 0.1077], ["Si", 0.8333, 0.8333, 0.1077], ["Si", 0.6667, 1.0, 0.1077], ["Si", 0.8333, 0.3333, 0.1077], ["Si", 0.0, 0.6667, 0.1077], ["Si", 0.0, 0.1667, 0.1077], ["C", 0.1667, 0.6667, 0.1212], ["C", 0.3333, 0.0, 0.1212], ["C", 0.1667, 0.1667, 0.1212], ["C", 0.3333, 0.5, 0.1212], ["C", 0.5, 0.8333, 0.1212], ["C", 0.5, 0.3333, 0.1212], ["C", 0.6667, 0.6667, 0.1212], ["C", 0.8333, 0.0, 0.1212], ["C", 0.6667, 0.1667, 0.1212], ["C", 0.8333, 0.5, 0.1212], ["C", 0.0, 0.8333, 0.1212], ["C", 0.0, 0.3333, 0.1212], ["Si", 0.1667, 0.6667, 0.1616], ["Si", 0.3333, 0.0, 0.1616], ["Si", 0.1667, 0.1667, 0.1616], ["Si", 0.3333, 0.5, 0.1616], ["Si", 0.5, 0.8333, 0.1616], ["Si", 0.5, 0.3333, 0.1616], ["Si", 0.6667, 0.6667, 0.1616], ["Si", 0.8333, 0.0, 0.1616], ["Si", 0.6667, 0.1667, 0.1616], ["Si", 0.8333, 0.5, 0.1616], ["Si", 0.0, 0.8333, 0.1616], ["Si", 0.0, 0.3333, 0.1616], ["C", 1.0, 0.5, 0.175], ["C", 0.1667, 0.8333, 0.175], ["C", 0.0, 0.0, 0.175], ["C", 0.1667, 0.3333, 0.175], ["C", 0.3333, 0.6667, 0.175], ["C", 0.3333, 0.1667, 0.175], ["C", 0.5, 0.5, 0.175], ["C", 0.6667, 0.8333, 0.175], ["C", 0.5, 1.0, 0.175], ["C", 0.6667, 0.3333, 0.175], ["C", 0.8333, 0.6667, 0.175], ["C", 0.8333, 0.1667, 0.175], ["Si", 1.0, 0.5, 0.2155], ["Si", 0.1667, 0.8333, 0.2155], ["Si", 0.0, 0.0, 0.2155], ["Si", 0.1667, 0.3333, 0.2155], ["Si", 0.3333, 0.6667, 0.2155], ["Si", 0.3333, 0.1667, 0.2155], ["Si", 0.5, 0.5, 0.2155], ["Si", 0.6667, 0.8333, 0.2155], ["Si", 0.5, 1.0, 0.2155], ["Si", 0.6667, 0.3333, 0.2155], ["Si", 0.8333, 0.6667, 0.2155], ["Si", 0.8333, 0.1667, 0.2155], ["C", 0.1667, 0.6667, 0.229], ["C", 0.3333, 0.0, 0.229], ["C", 0.1667, 0.1667, 0.229], ["C", 0.3333, 0.5, 0.229], ["C", 0.5, 0.8333, 0.229], ["C", 0.5, 0.3333, 0.229], ["C", 0.6667, 0.6667, 0.229], ["C", 0.8333, 0.0, 0.229], ["C", 0.6667, 0.1667, 0.229], ["C", 0.8333, 0.5, 0.229], ["C", 0.0, 0.8333, 0.229], ["C", 0.0, 0.3333, 0.229], ["H", 0.1667, 0.6667, 0.2519], ["H", 0.3333, 0.0, 0.2519], ["H", 0.1667, 0.1667, 0.2519], ["H", 0.3333, 0.5, 0.2519], ["H", 0.5, 0.8333, 0.2519], ["H", 0.5, 0.3333, 0.2519], ["H", 0.6667, 0.6667, 0.2519], ["H", 0.8333, 0.0, 0.2519], ["H", 0.6667, 0.1667, 0.2519], ["H", 0.8333, 0.5, 0.2519], ["H", 0.0, 0.8333, 0.2519], ["H", 0.0, 0.3333, 0.2519], ["O", 0.1959, 0.8281, 0.6209], ["Y", 0.8271, 0.7794, 0.6531], ["O", 0.03, 0.8569, 0.8815], ["O", 0.6073, 0.5388, 0.7189], ["O", 0.8441, 0.1646, 0.9636], ["O", 0.4789, 0.9255, 0.7942], ["B", 0.6544, 0.0733, 0.7157], ["O", 0.3134, 0.385, 0.8504], ["O", 0.0901, 0.058, 0.9105], ["O", 0.5266, 0.3893, 0.9236], ["B", 0.382, 0.2026, 0.7777], ["O", 0.6791, 0.9079, 0.7837], ["B", 0.2288, 0.5507, 0.7498], ["O", 0.2666, 0.4003, 0.6679], ["O", 0.9257, 0.4271, 0.7607], ["B", 0.9978, 0.3569, 0.7694], ["B", 0.1553, 0.3234, 0.648], ["O", 0.6476, 0.804, 0.6223], ["B", 0.539, 0.8388, 0.7976], ["B", 0.0294, 0.5613, 0.8796], ["B", 0.0453, 0.5431, 0.9306], ["O", 0.1715, 0.3099, 0.7169], ["O", 0.0147, 0.0544, 0.8613], ["O", 0.3213, 0.6832, 0.6195], ["O", 0.4627, 0.7137, 0.8727], ["O", 0.9839, 0.4844, 0.6223], ["O", 0.1821, 0.3614, 0.6202], ["O", 0.6466, 0.3932, 0.6856], ["O", 0.3518, 0.2708, 0.6938], ["B", 0.4602, 0.0029, 0.6472], ["O", 0.7221, 0.7946, 0.8611], ["O", 0.9916, 0.5207, 0.9607], ["O", 0.3194, 0.1634, 0.6206], ["O", 0.8019, 0.8002, 0.9239], ["Y", 0.51, 0.2863, 0.7264], ["O", 0.1506, 0.4292, 0.7687], ["B", 0.5657, 0.4135, 0.9518], ["B", 0.1065, 0.699, 0.8327], ["B", 0.8847, 0.7304, 0.777], ["O", 0.0279, 0.2149, 0.6573], ["O", 0.3475, 0.1589, 0.9667], ["O", 0.9257, 0.4889, 0.6708], ["B", 0.4236, 0.1085, 0.951], ["O", 0.6602, 0.1951, 0.7257], ["Y", 0.668, 0.1172, 0.7709], ["O", 0.379, 0.8616, 0.6565], ["O", 0.7084, 0.0757, 0.6882], ["O", 0.5219, 0.4961, 0.9664], ["B", 0.4387, 0.259, 0.9107], ["B", 0.9225, 0.0991, 0.6398], ["O", 0.8283, 0.988, 0.6606], ["B", 0.2301, 0.7451, 0.9538], ["Y", 0.2573, 0.8973, 0.7873], ["B", 0.0965, 0.9132, 0.7446], ["O", 0.2308, 0.3712, 0.8983], ["O", 0.9122, 0.1923, 0.887], ["B", 0.7599, 0.7718, 0.9507], ["O", 0.8443, 0.6641, 0.6199], ["B", 0.0551, 0.9906, 0.8854], ["O", 0.612, 0.5788, 0.6679], ["O", 0.9242, 0.2141, 0.7747], ["B", 0.2593, 0.7624, 0.6379], ["Y", 0.0185, 0.8346, 0.9309], ["O", 0.1643, 0.6999, 0.928], ["B", 0.958, 0.1265, 0.8727], ["Y", 0.3169, 0.5785, 0.8378], ["Y", 0.0199, 0.1914, 0.9369], ["Y", 0.7422, 0.2682, 0.6565], ["B", 0.2557, 0.3205, 0.6955], ["O", 0.4809, 0.0306, 0.9636], ["O", 0.0131, 0.0003, 0.9647], ["O", 0.1238, 0.8319, 0.8268], ["Y", 0.906, 0.7949, 0.8384], ["O", 0.8263, 0.6979, 0.9656], ["O", 0.2612, 0.1087, 0.7923], ["O", 0.6198, 0.9628, 0.734], ["O", 0.1421, 0.5945, 0.7358], ["Y", 0.131, 0.1931, 0.7586], ["O", 0.4272, 0.1327, 0.922], ["B", 0.5946, 0.7563, 0.868], ["O", 0.6439, 0.3563, 0.9645], ["O", 0.1805, 0.6512, 0.8172], ["O", 0.7822, 0.7741, 0.7661], ["O", 0.5042, 0.1226, 0.6635], ["O", 0.1573, 0.6532, 0.6567], ["O", 0.2378, 0.9511, 0.7426], ["O", 0.8386, 0.1547, 0.623], ["O", 0.4793, 0.4983, 0.6203], ["O", 0.9082, 0.5415, 0.7199], ["O", 0.5187, 0.022, 0.6201], ["O", 0.8493, 0.6526, 0.8006], ["Y", 0.5927, 0.7339, 0.7352], ["O", 0.6334, 0.8185, 0.6877], ["B", 0.923, 0.5878, 0.6921], ["O", 0.3156, 0.6978, 0.9654], ["B", 0.3087, 0.3408, 0.8772], ["O", 0.183, 0.8328, 0.9673], ["O", 0.0344, 0.9914, 0.7374], ["O", 0.3747, 0.304, 0.7603], ["O", 0.4896, 0.7106, 0.8093], ["O", 0.1404, 0.522, 0.8766], ["B", 0.7208, 0.9578, 0.6794], ["B", 0.7922, 0.8769, 0.7864], ["B", 0.9945, 0.526, 0.7387], ["O", 0.1817, 0.3273, 0.9657], ["O", 0.8972, 0.9376, 0.8051], ["O", 0.9195, 0.7043, 0.6843], ["O", 0.0944, 0.4412, 0.9246], ["O", 0.3715, 0.6195, 0.7467], ["O", 0.018, 0.7856, 0.7633], ["B", 0.6321, 0.5137, 0.6914], ["O", 0.5037, 0.1878, 0.7737], ["O", 0.9584, 0.5418, 0.9049], ["Y", 0.4628, 0.3197, 0.6496], ["O", 0.6767, 0.8156, 0.9654], ["B", 0.0271, 0.5493, 0.6485], ["Y", 0.4674, 0.6601, 0.6503], ["B", 0.1603, 0.4484, 0.8994], ["O", 0.3681, 0.2578, 0.8862], ["O", 0.0067, 0.6197, 0.8552], ["O", 0.658, 0.3362, 0.6217], ["O", 0.9767, 0.0183, 0.6225]]}, "structure_after_r2scan": {"lattice_angstrom": [[9.228, 5.328, 0.0], [-9.228, 5.328, 0.0], [0.0, 0.0, 46.736]], "sites_fractional": [["Si", 0.9984, 0.4978, 0.5861], ["Si", 0.1724, 0.8332, 0.5868], ["Si", 0.9981, 0.003, 0.5866], ["Si", 0.1704, 0.3379, 0.5854], ["Si", 0.3325, 0.6699, 0.5845], ["Si", 0.3312, 0.1655, 0.587], ["Si", 0.499, 0.4997, 0.5859], ["Si", 0.6637, 0.8264, 0.587], ["Si", 0.5034, 0.0034, 0.5855], ["Si", 0.6661, 0.3348, 0.5864], ["Si", 0.8359, 0.6651, 0.5857], ["Si", 0.8341, 0.1627, 0.5863], ["C", 0.1636, 0.6641, 0.5724], ["C", 0.3351, 0.0008, 0.5729], ["C", 0.1656, 0.168, 0.5733], ["C", 0.3345, 0.5036, 0.5722], ["C", 0.5017, 0.835, 0.5728], ["C", 0.4989, 0.3325, 0.573], ["C", 0.6678, 0.6646, 0.5726], ["C", 0.8299, 0.9961, 0.5731], ["C", 0.6708, 0.1693, 0.5732], ["C", 0.8341, 0.4983, 0.5726], ["C", 0.0047, 0.8374, 0.5743], ["C", 0.9999, 0.332, 0.5734], ["Si", 0.1656, 0.6659, 0.5322], ["Si", 0.3335, 0.0002, 0.5326], ["Si", 0.1664, 0.1667, 0.5327], ["Si", 0.3337, 0.5007, 0.5321], ["Si", 0.5007, 0.8337, 0.5324], ["Si", 0.4999, 0.3332, 0.5327], ["Si", 0.6667, 0.6662, 0.5325], ["Si", 0.8322, 0.9989, 0.5326], ["Si", 0.6678, 0.1674, 0.5326], ["Si", 0.8332, 0.4994, 0.5324], ["Si", 0.0014, 0.8347, 0.5331], ["Si", 0.9997, 0.333, 0.5326], ["C", 0.1667, 0.5, 0.5191], ["C", 0.3333, 0.8333, 0.5191], ["C", 0.1667, 1.0, 0.5191], ["C", 0.3333, 0.3333, 0.5191], ["C", 0.5, 0.6667, 0.5191], ["C", 0.5, 0.1667, 0.5191], ["C", 0.6667, 0.5, 0.5191], ["C", 0.8333, 0.8333, 0.5191], ["C", 0.6667, 1.0, 0.5191], ["C", 0.8333, 0.3333, 0.5191], ["C", 0.0, 0.6667, 0.5191], ["C", 0.0, 0.1667, 0.5191], ["Si", 0.1667, 0.5, 0.4786], ["Si", 0.3333, 0.8333, 0.4786], ["Si", 0.1667, 1.0, 0.4786], ["Si", 0.3333, 0.3333, 0.4786], ["Si", 0.5, 0.6667, 0.4786], ["Si", 0.5, 0.1667, 0.4786], ["Si", 0.6667, 0.5, 0.4786], ["Si", 0.8333, 0.8333, 0.4786], ["Si", 0.6667, 1.0, 0.4786], ["Si", 0.8333, 0.3333, 0.4786], ["Si", 0.0, 0.6667, 0.4786], ["Si", 0.0, 0.1667, 0.4786], ["C", 0.1667, 0.6667, 0.4651], ["C", 0.3333, 0.0, 0.4651], ["C", 0.1667, 0.1667, 0.4651], ["C", 0.3333, 0.5, 0.4651], ["C", 0.5, 0.8333, 0.4651], ["C", 0.5, 0.3333, 0.4651], ["C", 0.6667, 0.6667, 0.4651], ["C", 0.8333, 0.0, 0.4651], ["C", 0.6667, 0.1667, 0.4651], ["C", 0.8333, 0.5, 0.4651], ["C", 0.0, 0.8333, 0.4651], ["C", 0.0, 0.3333, 0.4651], ["Si", 0.1667, 0.6667, 0.4247], ["Si", 0.3333, 0.0, 0.4247], ["Si", 0.1667, 0.1667, 0.4247], ["Si", 0.3333, 0.5, 0.4247], ["Si", 0.5, 0.8333, 0.4247], ["Si", 0.5, 0.3333, 0.4247], ["Si", 0.6667, 0.6667, 0.4247], ["Si", 0.8333, 0.0, 0.4247], ["Si", 0.6667, 0.1667, 0.4247], ["Si", 0.8333, 0.5, 0.4247], ["Si", 0.0, 0.8333, 0.4247], ["Si", 0.0, 0.3333, 0.4247], ["C", 1.0, 0.5, 0.4114], ["C", 0.1667, 0.8333, 0.4114], ["C", 0.0, 0.0, 0.4114], ["C", 0.1667, 0.3333, 0.4114], ["C", 0.3333, 0.6667, 0.4114], ["C", 0.3333, 0.1667, 0.4114], ["C", 0.5, 0.5, 0.4114], ["C", 0.6667, 0.8333, 0.4114], ["C", 0.5, 1.0, 0.4114], ["C", 0.6667, 0.3333, 0.4114], ["C", 0.8333, 0.6667, 0.4114], ["C", 0.8333, 0.1667, 0.4114], ["Si", 1.0, 0.5, 0.3709], ["Si", 0.1667, 0.8333, 0.3709], ["Si", 0.0, 0.0, 0.3709], ["Si", 0.1667, 0.3333, 0.3709], ["Si", 0.3333, 0.6667, 0.3709], ["Si", 0.3333, 0.1667, 0.3709], ["Si", 0.5, 0.5, 0.3709], ["Si", 0.6667, 0.8333, 0.3709], ["Si", 0.5, 1.0, 0.3709], ["Si", 0.6667, 0.3333, 0.3709], ["Si", 0.8333, 0.6667, 0.3709], ["Si", 0.8333, 0.1667, 0.3709], ["C", 0.1667, 0.6667, 0.3574], ["C", 0.3333, 0.0, 0.3574], ["C", 0.1667, 0.1667, 0.3574], ["C", 0.3333, 0.5, 0.3574], ["C", 0.5, 0.8333, 0.3574], ["C", 0.5, 0.3333, 0.3574], ["C", 0.6667, 0.6667, 0.3574], ["C", 0.8333, 0.0, 0.3574], ["C", 0.6667, 0.1667, 0.3574], ["C", 0.8333, 0.5, 0.3574], ["C", 0.0, 0.8333, 0.3574], ["C", 0.0, 0.3333, 0.3574], ["H", 0.1667, 0.6667, 0.3345], ["H", 0.3333, 0.0, 0.3345], ["H", 0.1667, 0.1667, 0.3345], ["H", 0.3333, 0.5, 0.3345], ["H", 0.5, 0.8333, 0.3345], ["H", 0.5, 0.3333, 0.3345], ["H", 0.6667, 0.6667, 0.3345], ["H", 0.8333, 0.0, 0.3345], ["H", 0.6667, 0.1667, 0.3345], ["H", 0.8333, 0.5, 0.3345], ["H", 0.0, 0.8333, 0.3345], ["H", 0.0, 0.3333, 0.3345], ["Si", 0.9972, 0.4988, 0.9971], ["Si", 0.1695, 0.833, 0.0032], ["Si", 0.0032, 0.0004, 1.0], ["Si", 0.1696, 0.3323, 0.9996], ["Si", 0.332, 0.6705, 0.0003], ["Si", 0.3329, 0.1644, 0.0019], ["Si", 0.5021, 0.4993, 0.0012], ["Si", 0.669, 0.8319, 0.0003], ["Si", 0.4993, 0.006, 0.9993], ["Si", 0.6635, 0.3373, 0.9997], ["Si", 0.8315, 0.6703, 0.0012], ["Si", 0.8357, 0.1662, 0.998], ["C", 0.1633, 0.6629, 0.014], ["C", 0.334, 0.9994, 0.0151], ["C", 0.1678, 0.1659, 0.0142], ["C", 0.3358, 0.5041, 0.0123], ["C", 0.5022, 0.8377, 0.0117], ["C", 0.4981, 0.3323, 0.0147], ["C", 0.6656, 0.6663, 0.0148], ["C", 0.8344, 0.9996, 0.0131], ["C", 0.6684, 0.1705, 0.0117], ["C", 0.8333, 0.502, 0.0119], ["C", 0.0017, 0.8332, 0.0138], ["C", 0.0011, 0.3354, 0.0121], ["Si", 0.1651, 0.6646, 0.0541], ["Si", 0.3337, 0.0, 0.0547], ["Si", 0.1665, 0.1663, 0.054], ["Si", 0.3336, 0.5008, 0.0534], ["Si", 0.5007, 0.8346, 0.0533], ["Si", 0.4996, 0.333, 0.0544], ["Si", 0.6664, 0.6665, 0.0544], ["Si", 0.8338, 0.0002, 0.0534], ["Si", 0.6671, 0.1674, 0.053], ["Si", 0.8336, 0.5, 0.0533], ["Si", 0.0001, 0.8335, 0.0542], ["Si", 0.0, 0.334, 0.0529], ["C", 0.1667, 0.5, 0.0672], ["C", 0.3333, 0.8333, 0.0672], ["C", 0.1667, 1.0, 0.0672], ["C", 0.3333, 0.3333, 0.0672], ["C", 0.5, 0.6667, 0.0672], ["C", 0.5, 0.1667, 0.0672], ["C", 0.6667, 0.5, 0.0672], ["C", 0.8333, 0.8333, 0.0672], ["C", 0.6667, 1.0, 0.0672], ["C", 0.8333, 0.3333, 0.0672], ["C", 0.0, 0.6667, 0.0672], ["C", 0.0, 0.1667, 0.0672], ["Si", 0.1667, 0.5, 0.1077], ["Si", 0.3333, 0.8333, 0.1077], ["Si", 0.1667, 1.0, 0.1077], ["Si", 0.3333, 0.3333, 0.1077], ["Si", 0.5, 0.6667, 0.1077], ["Si", 0.5, 0.1667, 0.1077], ["Si", 0.6667, 0.5, 0.1077], ["Si", 0.8333, 0.8333, 0.1077], ["Si", 0.6667, 1.0, 0.1077], ["Si", 0.8333, 0.3333, 0.1077], ["Si", 0.0, 0.6667, 0.1077], ["Si", 0.0, 0.1667, 0.1077], ["C", 0.1667, 0.6667, 0.1212], ["C", 0.3333, 0.0, 0.1212], ["C", 0.1667, 0.1667, 0.1212], ["C", 0.3333, 0.5, 0.1212], ["C", 0.5, 0.8333, 0.1212], ["C", 0.5, 0.3333, 0.1212], ["C", 0.6667, 0.6667, 0.1212], ["C", 0.8333, 0.0, 0.1212], ["C", 0.6667, 0.1667, 0.1212], ["C", 0.8333, 0.5, 0.1212], ["C", 0.0, 0.8333, 0.1212], ["C", 0.0, 0.3333, 0.1212], ["Si", 0.1667, 0.6667, 0.1616], ["Si", 0.3333, 0.0, 0.1616], ["Si", 0.1667, 0.1667, 0.1616], ["Si", 0.3333, 0.5, 0.1616], ["Si", 0.5, 0.8333, 0.1616], ["Si", 0.5, 0.3333, 0.1616], ["Si", 0.6667, 0.6667, 0.1616], ["Si", 0.8333, 0.0, 0.1616], ["Si", 0.6667, 0.1667, 0.1616], ["Si", 0.8333, 0.5, 0.1616], ["Si", 0.0, 0.8333, 0.1616], ["Si", 0.0, 0.3333, 0.1616], ["C", 1.0, 0.5, 0.175], ["C", 0.1667, 0.8333, 0.175], ["C", 0.0, 0.0, 0.175], ["C", 0.1667, 0.3333, 0.175], ["C", 0.3333, 0.6667, 0.175], ["C", 0.3333, 0.1667, 0.175], ["C", 0.5, 0.5, 0.175], ["C", 0.6667, 0.8333, 0.175], ["C", 0.5, 1.0, 0.175], ["C", 0.6667, 0.3333, 0.175], ["C", 0.8333, 0.6667, 0.175], ["C", 0.8333, 0.1667, 0.175], ["Si", 1.0, 0.5, 0.2155], ["Si", 0.1667, 0.8333, 0.2155], ["Si", 0.0, 0.0, 0.2155], ["Si", 0.1667, 0.3333, 0.2155], ["Si", 0.3333, 0.6667, 0.2155], ["Si", 0.3333, 0.1667, 0.2155], ["Si", 0.5, 0.5, 0.2155], ["Si", 0.6667, 0.8333, 0.2155], ["Si", 0.5, 1.0, 0.2155], ["Si", 0.6667, 0.3333, 0.2155], ["Si", 0.8333, 0.6667, 0.2155], ["Si", 0.8333, 0.1667, 0.2155], ["C", 0.1667, 0.6667, 0.229], ["C", 0.3333, 0.0, 0.229], ["C", 0.1667, 0.1667, 0.229], ["C", 0.3333, 0.5, 0.229], ["C", 0.5, 0.8333, 0.229], ["C", 0.5, 0.3333, 0.229], ["C", 0.6667, 0.6667, 0.229], ["C", 0.8333, 0.0, 0.229], ["C", 0.6667, 0.1667, 0.229], ["C", 0.8333, 0.5, 0.229], ["C", 0.0, 0.8333, 0.229], ["C", 0.0, 0.3333, 0.229], ["H", 0.1667, 0.6667, 0.2519], ["H", 0.3333, 0.0, 0.2519], ["H", 0.1667, 0.1667, 0.2519], ["H", 0.3333, 0.5, 0.2519], ["H", 0.5, 0.8333, 0.2519], ["H", 0.5, 0.3333, 0.2519], ["H", 0.6667, 0.6667, 0.2519], ["H", 0.8333, 0.0, 0.2519], ["H", 0.6667, 0.1667, 0.2519], ["H", 0.8333, 0.5, 0.2519], ["H", 0.0, 0.8333, 0.2519], ["H", 0.0, 0.3333, 0.2519], ["O", 0.1965, 0.8235, 0.6212], ["Y", 0.8419, 0.7818, 0.6524], ["O", 0.0467, 0.8432, 0.8833], ["O", 0.6472, 0.5544, 0.7193], ["O", 0.8446, 0.1607, 0.9639], ["O", 0.4661, 0.9166, 0.7865], ["B", 0.6792, 0.0815, 0.7167], ["O", 0.2983, 0.3571, 0.8506], ["O", 0.0923, 0.0445, 0.9112], ["O", 0.5214, 0.3778, 0.9239], ["B", 0.4048, 0.1833, 0.7787], ["O", 0.6754, 0.9045, 0.7904], ["B", 0.2705, 0.5645, 0.753], ["O", 0.2755, 0.3795, 0.6671], ["O", 0.9619, 0.4303, 0.7583], ["B", 0.0302, 0.3542, 0.766], ["B", 0.1609, 0.3138, 0.6473], ["O", 0.6523, 0.8027, 0.6221], ["B", 0.5214, 0.8341, 0.7969], ["B", 0.0172, 0.5336, 0.8813], ["B", 0.0406, 0.5284, 0.932], ["O", 0.1571, 0.2592, 0.7123], ["O", 0.0128, 0.0281, 0.8625], ["O", 0.3313, 0.686, 0.6198], ["O", 0.4559, 0.6698, 0.8771], ["O", 0.9875, 0.4817, 0.6221], ["O", 0.1862, 0.3616, 0.6202], ["O", 0.6679, 0.3981, 0.6857], ["O", 0.3808, 0.2799, 0.696], ["B", 0.4656, 0.0047, 0.6473], ["O", 0.7046, 0.7141, 0.8662], ["O", 0.9878, 0.5104, 0.9616], ["O", 0.3253, 0.1656, 0.6213], ["O", 0.8025, 0.7959, 0.9242], ["Y", 0.5453, 0.3125, 0.7295], ["O", 0.1822, 0.421, 0.7634], ["B", 0.5625, 0.4058, 0.9521], ["B", 0.0763, 0.635, 0.8313], ["B", 0.83, 0.6734, 0.7843], ["O", 0.032, 0.2084, 0.6564], ["O", 0.3469, 0.1524, 0.9669], ["O", 0.938, 0.4854, 0.6711], ["B", 0.4225, 0.0997, 0.9517], ["O", 0.6724, 0.1957, 0.727], ["Y", 0.6853, 0.1187, 0.7726], ["O", 0.381, 0.8647, 0.6567], ["O", 0.7205, 0.0799, 0.6884], ["O", 0.5204, 0.4906, 0.9663], ["B", 0.436, 0.2462, 0.9113], ["B", 0.9246, 0.0948, 0.6388], ["O", 0.8305, 0.9849, 0.6599], ["B", 0.2263, 0.7346, 0.954], ["Y", 0.2283, 0.8572, 0.7838], ["B", 0.0006, 0.8598, 0.7491], ["O", 0.2272, 0.3548, 0.8992], ["O", 0.9154, 0.1733, 0.887], ["B", 0.7579, 0.7665, 0.9511], ["O", 0.8465, 0.6609, 0.6197], ["B", 0.0633, 0.9749, 0.8865], ["O", 0.6268, 0.5816, 0.6684], ["O", 0.9511, 0.2116, 0.7717], ["B", 0.2659, 0.7623, 0.6378], ["Y", 0.0175, 0.8264, 0.9332], ["O", 0.1569, 0.6857, 0.9285], ["B", 0.9602, 0.1046, 0.8735], ["Y", 0.3068, 0.5542, 0.8404], ["Y", 0.0169, 0.1773, 0.9382], ["Y", 0.7519, 0.2694, 0.6555], ["B", 0.2654, 0.3009, 0.694], ["O", 0.4811, 0.024, 0.9642], ["O", 0.0112, 0.9934, 0.9652], ["O", 0.1048, 0.7702, 0.8231], ["Y", 0.9019, 0.7526, 0.8442], ["O", 0.8246, 0.693, 0.9659], ["O", 0.3075, 0.0764, 0.7954], ["O", 0.6622, 0.9767, 0.7353], ["O", 0.1914, 0.6393, 0.7483], ["Y", 0.1225, 0.1495, 0.7519], ["O", 0.4258, 0.1212, 0.9225], ["B", 0.5836, 0.6951, 0.8737], ["O", 0.6424, 0.3508, 0.9646], ["O", 0.1335, 0.564, 0.8185], ["O", 0.7241, 0.7181, 0.778], ["O", 0.5143, 0.1253, 0.6637], ["O", 0.1663, 0.6486, 0.6566], ["O", 0.1483, 0.9402, 0.7475], ["O", 0.8421, 0.1527, 0.6226], ["O", 0.4858, 0.4978, 0.6206], ["O", 0.9843, 0.575, 0.7189], ["O", 0.5226, 0.0223, 0.6201], ["O", 0.8161, 0.5983, 0.8073], ["Y", 0.6404, 0.7545, 0.7352], ["O", 0.6374, 0.8206, 0.6874], ["B", 0.9518, 0.5939, 0.6918], ["O", 0.3133, 0.6898, 0.9654], ["B", 0.3013, 0.3206, 0.8778], ["O", 0.1826, 0.826, 0.9673], ["O", 0.921, 0.92, 0.7405], ["O", 0.3604, 0.2534, 0.7593], ["O", 0.4601, 0.7125, 0.8115], ["O", 0.1348, 0.5047, 0.8783], ["B", 0.7264, 0.9588, 0.6791], ["B", 0.7617, 0.8406, 0.7954], ["B", 0.0441, 0.5518, 0.7418], ["O", 0.1789, 0.3176, 0.966], ["O", 0.8729, 0.8914, 0.8128], ["O", 0.9255, 0.6979, 0.6843], ["O", 0.0938, 0.4285, 0.9262], ["O", 0.4098, 0.626, 0.7466], ["O", 0.9493, 0.7304, 0.7656], ["B", 0.6598, 0.5221, 0.6911], ["O", 0.5499, 0.2204, 0.7748], ["O", 0.9486, 0.5175, 0.9065], ["Y", 0.4756, 0.3214, 0.6498], ["O", 0.675, 0.8108, 0.9655], ["B", 0.0358, 0.5449, 0.6482], ["Y", 0.4788, 0.6596, 0.65], ["B", 0.1577, 0.4329, 0.9011], ["O", 0.3653, 0.2427, 0.8866], ["O", 0.9848, 0.5817, 0.8564], ["O", 0.6636, 0.3364, 0.6216], ["O", 0.978, 0.0123, 0.6221]]}, "definitions": "The barrier for holes is the channel's valence edge less the insulator's, and that for electrons is the insulator's conduction edge less the channel's. By our own rule, the glass's valence edge passes over one filled level for every 20 anions, which in oxides usually puts it 0.2 to 0.7 eV under the highest, and with nitrogen can put it further. Its conduction edge passes over up to as many empty levels that are spread over fewer than ten atoms.", "run_times": ["r²SCAN and HSE06 on the channel's crystal (8 atoms): 8 s on 16 vCPUs (Intel Xeon).", "melt, quench and vibrations of the glass with PET-MAD, 6 runs (125 atoms): 1,434 to 1,742 s each on 4 vCPUs (Intel Xeon).", "r²SCAN relaxation of the glass in the DFT code, 6 runs (125 atoms): 213 to 490 s each on 16 vCPUs (AMD EPYC, Intel Xeon).", "levels of the glass in the DFT code, once with HSE06 and twice with dielectric-dependent PBE0, 6 runs (125 atoms): 249 to 910 s each on 16 vCPUs (AMD EPYC, Intel Xeon).", "melt and quench of the insulator on the channel with PET-MAD, 10 runs (290 atoms): 879 to 3,133 s each on 16 vCPUs (AMD EPYC, Intel Xeon).", "r²SCAN relaxation of the stack in the DFT code, 10 runs (386 atoms): 173 to 389 s each on 16 vCPUs (AMD EPYC, Intel Xeon)."]}